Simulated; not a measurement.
{"formula": "MnCu6Al", "space_group": "P-6m2", "property": "magnetocrystalline anisotropy and orbital moments", "method": {"name": "r²SCAN with spin–orbit coupling, in the projected form, by second variation, summed by tetrahedra", "program": "dft", "known_error": "On 20 ferromagnetic metals in our tests, given their measured structures and orders, it had the measured easy direction for 16 and the anisotropy constant within a factor of two for 10, but another order can reverse its sign. r²SCAN has no unique form for spins that can tilt. On 60 random magnets with small cells, in the DFT code but with smearing, older PAW data and coarser k-meshes, the spin–orbit part in its multicollinear form, which we trust less, differed from the projected form's by a median of 21%, and had the other sign for 6. In the projected form, second variation came within 10% of self-consistent runs for 56 of the 58 of those that had both."}, "notes": ["These values belong to the calculated collinear order, which may well not be the real one, and another order would have others.", "The anisotropy is for 0 K, and includes the dipolar energy. We haven't tested the orbital moments against measurements.", "An element's sites are numbered as they come in the structure.", "The remaining notes are on the crystal's structure and ground state.", "r²SCAN can give a metal moments that are too large, or that the real one lacks, and can choose the wrong order."], "caution": "The crystal's structure or ground state is in some doubt; see the notes after the results.", "structure": {"cell": {"a": 5.165, "c": 4.224}, "sites": [["Mn", "1a", 0, 0, 0], ["Cu", "3j", 0.5015, 0.4985, 0], ["Cu", "3k", 0.8308, 0.1692, 0.5], ["Al", "1d", "1/3", "2/3", 0.5]], "relaxed_in": "r²SCAN", "starting_structure": "a calculated one from the Alexandria database"}, "values": {"anisotropy_constant_MJ_per_m3": 0.065, "anisotropy_energy_meV_per_magnetic_atom": 0.039, "easy_axis": "b", "hard_axis": "[210]", "direction_is_clear_of_the_k_point_error": true, "orbital_moments_μB": {"spins along b": {"Mn": 0.011, "Cu1": 0.003}, "spins along c": {"Mn": 0.011, "Cu1": 0.005}}}, "ground_state": {"method": "r²SCAN", "program": "dft", "energy_above_hull_meV_per_atom": 25, "magnetic_order": "antiferromagnetic"}, "notes_on_the_results": {"notes": ["In the calculated order, spins are opposed in all of the Mn–Mn pairs at 4.22 Å and in 2/3 at 5.16 Å. The real crystal's pattern can be another.", "Spin–orbit coupling is added to the collinear state by second variation. In r²SCAN the spin moments within atomic spheres are Mn ±3.94; Cu1 ±0.06 and 0.00 μB.", "The easiest direction is b. Spins along c cost 0.0394 meV per magnetic atom more, and along [210], the hardest, 0.0689. The barrier between the first two is K = 0.065 MJ/m³, to within about 0.002 from the k-points and how they are summed. The order has less symmetry than the crystal, and this is for the domain whose spins are reversed by the shortest step along [110] and kept by that along b.", "In meV per magnetic atom, the energy along c less that along b is made of +0.0037 from spin–orbit coupling in second variation with smearing, +0.0003 from removing the smearing and +0.0353 from the dipolar fields between the atoms (without a sample's shape). Half the change in each element's spin–orbit energy is Mn +0.0044, Cu −0.0010, Al +0.0003. That splits what two elements cause together equally between them, and would add up to the first part if second order were exact.", "Orbital moments are means over a site's atoms, projected on orthogonalised (Löwdin) atomic orbitals, in second variation, and positive where parallel to the atom's spin.", "The dipolar part is summed over the spin density of the run without spin–orbit coupling. It leaves out each atom's field on itself, taking an atom to be all the points that lie nearest to it. With touching spheres as the atoms, it would be +0.0346 meV per magnetic atom, in place of +0.0353.", "In its projected form, r²SCAN sees the spin density only along the direction that is being tested, so a tilt of the spins away from that direction has no exchange field.", "The finest k-mesh has 2,400 points. The directions' energies are summed on it by tetrahedra, which have no smearing but converge more slowly with the k-mesh. The density, the spin and orbital moments and the elements' shares have a Gaussian smearing of 0.1 eV. The PAW data and the cutoff, of 528 eV, are the defaults of the DFT code.", "The remaining notes are on the crystal's structure and ground state.", "A non-collinear magnetic order, of which none was calculated, is likely to be lower.", "In its magnetic order, a distortion strains the crystal by up to 0.4% and shifts atoms by up to 0.02 Å, which is averaged out in the structure that is given."]}, "run_times": {"this_property": ["r²SCAN single point (16 atoms, 300 k-points, spin-polarised): 58 s on 8 vCPUs (Intel Xeon).", "NumPy and SciPy, dipolar sum over the spin density: 8 s on 8 vCPUs (Intel Xeon).", "r²SCAN single point with force-theorem magnetic anisotropy, continued from the converged state (16 atoms, 300 k-points, 2,400-point k-mesh for the non-self-consistent bands, spin-polarised): 12 min on 8 vCPUs (Intel Xeon).", "Together these used 1.8 vCPU-hours."]}}